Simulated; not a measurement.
{"formula": "Fe7Sb10O18Br8", "space_group": "P-1", "property": "orbital make-up of the electronic states", "method": {"name": "r²SCAN+U+rVV10 (U = 2.5 eV on Fe), with Löwdin's projections of the states", "program": "our DFT code", "known_error": "In our tests on eleven compounds of Cr to Ni, VASP's U, which acts on other orbitals than our DFT code's, gave the d states 1 to 9 points more of the valence edge, in one made the lowest empty state another band's, and moved the d states' centre up by up to 0.4 eV and the anion's p down by up to 0.6 in the five where those were compared, while another choice of orbitals often changes a share by 10 to 60% of itself."}, "notes": ["Our DFT code projects the states on free atoms' orbitals, made orthogonal by Löwdin's method, and our own script averages over energy, so counts and shares are approximate.", "A shell's centre is the mean energy of the middle 80% of its filled states, over all its element's atoms, and its marks are the means around their 10% and 90% points. Its count includes its share of the bonds, so a formally empty shell has one too.", "What a shell has below the lowest energy that is counted, as in the 2s bands of N, O and F, is left out, so its count can be short.", "Energies are from the valence-band top, and states are counted down to −12 eV, or −17 for Sb 5s. A shell may have gaps between its marks, so its centre is a mean and needn't be a level. Weight in a distant band can pull a mark far out, and the centre too.", "The U lowers the filled states of the shell that it acts on and raises the empty ones, so these figures depend on its size.", "The shares of the highest filled and the lowest empty state are means over any states that are degenerate with them. Those within 0.3 eV can differ, since a flatter band nearby can outweigh that state.", "The rest of the states lies in shells that aren't named, such as most elements' outer s, or in no orbital, as between the atoms. Most metals' empty p shells aren't projected on, so their neighbours' counts and shares take in part of that weight.", "These states are calculated without spin–orbit coupling, which would split Br 4p and Sb 5p.", "The remaining notes are on the crystal's structure and ground state.", "In our tests on oxides, the gap in r²SCAN with a U missed measured ones by 0.5 eV on average, and was about as often too wide as too narrow.", "r²SCAN+U+rVV10 can choose the wrong magnetic order, or give one to a crystal that really has none."], "caution": "The crystal's structure or ground state is in some doubt; see the notes after the results.", "values": {"filled_shells": {"Fe 3d": {"electrons_per_atom": 6.2, "centre_eV": -3.37, "lower_mark_eV": -5.8, "upper_mark_eV": -0.4}, "Sb 5s": {"electrons_per_atom": 1.6, "centre_eV": -6.85, "lower_mark_eV": -10.1, "upper_mark_eV": -1.3}, "Sb 5p": {"electrons_per_atom": 1.5, "centre_eV": -4.24, "lower_mark_eV": -6.4, "upper_mark_eV": -1.3}, "O 2p": {"electrons_per_atom": 5.1, "centre_eV": -4.12, "lower_mark_eV": -7.5, "upper_mark_eV": -1.7}, "Br 4p": {"electrons_per_atom": 5.6, "centre_eV": -2.43, "lower_mark_eV": -4.4, "upper_mark_eV": -1.1}}, "shares_within_0.3_eV_of_the_valence_band_top_percent": {"Fe 3d": 87, "Br 4p": 6, "O 2p": 4, "Sb 5p": 2, "Sb 5s": 1, "the rest": 1}, "shares_within_0.3_eV_of_the_conduction_band_bottom_percent": {"Sb 5p": 70, "O 2p": 7, "Br 4p": 6, "Fe 3d": 3, "Sb 5s": 1, "the rest": 14}, "shares_of_the_highest_filled_state_percent": {"Fe 3d": 87, "Br 4p": 5, "O 2p": 5, "Sb 5p": 2, "Sb 5s": 1, "the rest": 1}, "shares_of_the_lowest_empty_state_percent": {"Sb 5p": 71, "O 2p": 6, "Br 4p": 4, "Fe 3d": 4, "the rest": 15}, "other_spins_edge_below_the_valence_band_top_eV": 0.02, "other_spins_edge_above_the_conduction_band_bottom_eV": 0.01, "top_and_bottom_have_opposite_spins": false}, "structure": {"cell": {"a": 9.975, "b": 9.978, "c": 10.125, "alpha": 72.12, "beta": 64.1, "gamma": 64.5}, "sites": [["Fe", "1a", 0, 0, 0], ["Fe", "2i", 0.0194, 0.6391, 0.8676], ["Fe", "2i", 0.3403, 0.4691, 0.591], ["Fe", "2i", 0.3539, 0.7331, 0.7002], ["Sb", "2i", 0.0197, 0.328, 0.7671], ["Sb", "2i", 0.3119, 0.792, 0.3458], ["Sb", "2i", 0.3232, 0.4282, 0.9693], ["Sb", "2i", 0.33, 0.1354, 0.8687], ["Sb", "2i", 0.3327, 0.0875, 0.4798], ["O", "2i", 0.0645, 0.5476, 0.0761], ["O", "2i", 0.0985, 0.1491, 0.9064], ["O", "2i", 0.2156, 0.2763, 0.0207], ["O", "2i", 0.2555, 0.3004, 0.7071], ["O", "2i", 0.2608, 0.5607, 0.7954], ["O", "2i", 0.3746, 0.9567, 0.3477], ["O", "2i", 0.4051, 0.6555, 0.4963], ["O", "2i", 0.4382, 0.9123, 0.6116], ["O", "2i", 0.478, 0.2658, 0.816], ["Br", "2i", 0.02, 0.6461, 0.6069], ["Br", "2i", 0.0669, 0.9368, 0.7163], ["Br", "2i", 0.2808, 0.7774, 0.9884], ["Br", "2i", 0.3581, 0.4454, 0.3172]], "relaxed_in": "r²SCAN+U+rVV10 (U = 2.5 eV on Fe)", "starting_structure": "a measured one from the Crystallography Open Database"}, "ground_state": {"method": "r²SCAN+U+rVV10", "program": "our DFT code", "energy_above_hull_meV_per_atom": 0, "magnetic_order": "ferrimagnetic", "kind_of_order_is_decided_in_this_method": false}, "notes_on_the_results": {"notes": ["The remaining notes are on the crystal's structure and ground state.", "The magnetic order is undecided, since the lowest states are too close to rank with confidence.", "The electrons with a U may settle in several states, and this is the lowest that a search found in this cell."]}, "run_times": {"this_property": ["Our DFT code, r²SCAN+U+rVV10 single point with density of states (43 atoms, 3×3×3 k-mesh, 294-point k-mesh for the density of states, spin-polarised): 10 min on 16 vCPUs (AMD EPYC)."]}}